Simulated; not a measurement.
{"formula": "Y2Ni2Sn", "space_group": "Immm", "property": "electron–phonon coupling and superconductivity", "method": {"name": "Harmonic phonons and their coupling to the electrons by linear response in PBEsol, with spin–orbit coupling, and then the isotropic Eliashberg equations, with an assumed μ* of 0.13, the conventional value (arXiv:cond-mat/9604124), which we take at the phonons' root mean square energy", "program": "dft", "known_error": "In our tests on 11 heavy superconductors it gave 0.4 to 3.4 times the measured transition temperatures, and typically 0.8 times."}, "notes": ["The mesh of phonons stands for a supercell 12 Å wide. The electrons' smearing of 0.4 eV, with which the phonons were calculated, can hide a weak charge-density wave. For the sums over the Fermi surface, the phonons and their coupling were interpolated onto a much denser mesh.", "In our test, V and two compounds of Ni got three to five times their measured transitions, and other crystals that are rich in V, Cr or Ni may too.", "A transition temperature of zero means that none was found down to 0.1 K.", "Our own script gets the gap at 0 K, which is Δ and not 2Δ, from the isotropic transition by Mitrović's fit, the coherence length from that gap, and the penetration depth from λ and the plasma energy, as means over directions for a crystal without defects.", "It's in PBEsol since we don't run r²SCAN's linear response with spin–orbit coupling."], "caution": "Some of these results are doubtful; see the notes after them.", "structure": {"cell": {"a": 4.267, "b": 5.592, "c": 8.314}, "sites": [["Y", "4i", 0, 0, 0.2972], ["Ni", "4g", 0, 0.2881, 0], ["Sn", "2b", 0, 0.5, 0.5]], "relaxed_in": "r²SCAN", "starting_structure": "a calculated one from the Materials Project"}, "values": {"electron_phonon_coupling_lambda": 0.38, "lambda_by_the_element_that_moves": {"Y": 0.16, "Ni": 0.14, "Sn": 0.08}, "three_lowest_branches_share_of_lambda_percent": 39, "most_strongly_coupled_share_of_the_zone_that_gives_half_of_lambda_percent": 41, "superconducting_temperature_K": 0.15, "superconducting_temperature_at_other_mu_star_K": {"0.10": 0.41, "0.16": 0}, "superconducting_temperature_anisotropic_K": 0.23, "superconducting_temperature_by_mcmillans_formula_K": 0.18, "superconducting_temperature_by_allen_and_dynes_formula_K": 0.18, "superconducting_gap_meV": 0.023, "london_penetration_depth_nm": 65, "coherence_length_nm": 2500, "sommerfeld_coefficient_with_phonon_enhancement_mJ_per_K2_per_mol_of_formula_units": 11, "states_of_both_spins_at_fermi_level_per_eV_per_atom": 0.66, "plasma_energy_eV": 3.6, "root_mean_square_fermi_speed_1e6_m_per_s": 0.38, "coupling_weighted_logarithmic_mean_phonon_energy_meV": 13, "coupling_weighted_root_mean_square_phonon_energy_meV": 15, "lambda_times_mean_square_phonon_energy_meV2": 86, "phonon_energy_below_which_half_of_lambda_lies_meV": 14, "highest_phonon_energy_meV": 28}, "ground_state": {"method": "r²SCAN", "program": "dft", "energy_above_hull_meV_per_atom": 19, "magnetic_order": "none"}, "notes_on_the_results": {"notes": ["The values aren't for the structure given, but for the one to which it relaxes again in PBEsol without spin–orbit coupling, where its volume is 2.8% smaller.", "The anisotropic transition temperature is from equations that let the gap vary over the Fermi surface, and follow the density of states away from the Fermi level. At a quarter of that temperature, the middle 90% of the states at the Fermi level have gaps of 0.015 to 0.046 meV, a spread of 102% of their mean. With a transition under 1 K, that spread is unsure, and isn't among the values.", "With an eighth of the points on the mesh for the Fermi surface, λ comes out within 1%, and the transition within 0.1 K. The full mesh's density of states is within 3% of the converged one. The phonons' own mesh wasn't refined. At q = (0, 0.5, 0.5) and q = (0.5, 0, 0.5) in the reciprocal axes of the cell that is given, where a distortion would double the primitive cell, the phonons are merely interpolated, so an instability there could be missed."]}, "run_times": {"this_property": ["PBEsol single point, 2 runs (5 atoms): 4 s (96 k-points) and 9 s (864 k-points) on 4 vCPUs (AMD EPYC).", "PBEsol relaxation (5 atoms, 576 k-points, 6 steps): 13 s on 4 vCPUs (AMD EPYC).", "PBEsol+SOC DFPT electron–phonon coupling with its ground state, Boltzmann resistivity and Eliashberg equations (5 atoms, 432 k-points, 16-point q-mesh, 8,192-point fine k- and q-mesh): 5.0 h on 60 vCPUs (Intel Xeon).", "Together these used 303 vCPU-hours."]}}